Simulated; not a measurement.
{"formula": "Sr2Au3Sn", "space_group": "Pmm2", "property": "Mössbauer parameters", "of": {"nucleus": "119Sn"}, "method": {"name": "r²SCAN", "program": "dft", "known_error": "In our tests its isomer shifts missed 27 measured ones by 0.12 mm/s on average, and its splittings were typically a quarter off, and too large for tin(II)."}, "notes": ["The parameters are for atoms at rest. Velocities are for the γ ray of 23.87 keV. The splitting has the sign of eQVzz, for the excited level's tabulated quadrupole moment Q of −132 mb (Stone, IAEA, INDC(NDS)-0833, 2021).", "The isomer shift is against CaSnO₃ or SnO₂, from the density at the nucleus by a straight line that is fitted to the measured shifts of 27 sites. How well it ranks similar crystals hasn't been tested.", "Spin–orbit coupling is left out, which can move the gradients at and beside Au and Sn. In our tests it moved some heavy elements' by next to nothing, and Bi's in Bi₂Se₃ by over half."], "structure": {"cell": {"a": 3.938, "b": 4.837, "c": 8.277}, "sites": [["Sr", "1a", 0, 0, 0], ["Sr", "1b", 0, 0.5, 0.4596], ["Au", "1c", 0.5, 0, 0.3173], ["Au", "1c", 0.5, 0, 0.657], ["Au", "1d", 0.5, 0.5, 0.1394], ["Sn", "1d", 0.5, 0.5, 0.8035]], "relaxed_in": "r²SCAN", "starting_structure": "a calculated one from the Alexandria database"}, "values": {"sites": {"Sn": {"isomer_shift_mm_per_s": 1.98, "quadrupole_splitting_mm_per_s": -1.54, "Vzz_1e21_V_per_m2": 18.4, "asymmetry": 0.3, "Vzz_axis": "along a"}}}, "ground_state": {"method": "r²SCAN", "program": "dft", "energy_above_hull_meV_per_atom": 36, "magnetic_order": "none"}, "notes_on_the_results": {"notes": ["By Löwdin's projections, Sn's valence shell holds 1.43 s and 3.06 p electrons, of which the p orbital along the axis of Vzz holds 0.87 electrons, and the two across it 1.09 each on average. These counts move charge from anions to cations, so they compare only between sites with like neighbours, and to about 0.03 electron. In our tests such counts followed large changes of a gradient, but not always those of about 10%. In a few test crystals an s electron was worth about +3.6 mm/s of shift, and a p electron −0.4."]}, "run_times": {"this_property": ["r²SCAN single point with electric field gradients (6 atoms, 2,520 k-points): 26 s on 16 vCPUs (AMD EPYC).", "r²SCAN single point with electric field gradients (6 atoms, 1,120 k-points): 49 s on 4 vCPUs (AMD EPYC).", "r²SCAN single point (6 atoms, 576 k-points): 35 s on 4 vCPUs (AMD EPYC).", "Together these used 13 vCPU-minutes."]}}